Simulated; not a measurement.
{"formula": "SrBi2Sb", "space_group": "P4/mmm", "property": "plasma frequency and Fermi velocity", "method": {"name": "r²SCAN+rVV10", "program": "The DFT code and BoltzTraP2 26.3.1", "known_error": "In our tests on 28 metals, its plasma frequencies missed the measured ones by 13% in the median and were mostly too high, most of all in the magnets Fe and FeSn, at 1.7 and 2.6 times the measured."}, "notes": ["BoltzTraP2 interpolated the bands from 405 irreducible k-points. The sums over the Fermi surface are at 300 K, without spin–orbit coupling. The plasma frequency is Drude's, unscreened. All electrons are taken to have one mean free path λ, which isn't calculated. Correlations that make electrons heavier are left out."], "values": {"plasma_frequency_eV": 6.75, "rms_fermi_velocity_1e5_m_per_s": 10.9, "resistivity_times_mean_free_path_1e-16_ohm_m2": 12.3, "lowest_plasma_frequency_eV": 6.59, "highest_plasma_frequency_eV": 7.07, "resistivity_times_mean_free_path_along_best_axis_1e-16_ohm_m2": 11.2, "resistivity_times_mean_free_path_along_worst_axis_1e-16_ohm_m2": 13.0}, "structure": {"cell": {"a": 4.876, "c": 5.161}, "sites": [["Sr", "1a", 0, 0, 0], ["Bi", "2e", 0, 0.5, 0.5], ["Sb", "1c", 0.5, 0.5, 0]], "relaxed_in": "r²SCAN+rVV10", "starting_structure": "a calculated one from the Alexandria database"}, "ground_state": {"method": "r²SCAN+rVV10", "program": "dft", "energy_above_hull_meV_per_atom": 89, "magnetic_order": "none"}, "notes_on_the_results": {"notes": ["The plasma frequency is 6.59 eV in the ab plane and 7.07 along c, with a root mean square of 6.75. On their own k-mesh, these sums have 0.45 states per eV and atom at the Fermi level.", "The resistivity times λ is 13.0 × 10⁻¹⁶ Ω m² in the ab plane and 11.2 along c, with a harmonic mean of 12.3."]}, "run_times": {"this_property": ["r²SCAN+rVV10 single point with band energies, 2 runs (4 atoms, 360 k-points): 10 s (bands at 70 k-points) and 12 s (bands at 168 k-points) on 4 vCPUs (AMD EPYC).", "r²SCAN+rVV10 single point with band energies, 3 runs (4 atoms, 360 k-points): from 8 s to 13 s (both of those: bands at 320 k-points) on 16 vCPUs (AMD EPYC), summing to 29 s.", "BoltzTraP2, band interpolation and Boltzmann transport, 3 runs (4 atoms, 4 bands): from 10 s (168 irreducible k-points) to 12 s (70 irreducible k-points) on 4 vCPUs (Intel Xeon), summing to 33 s.", "Together these used 11 vCPU-minutes."]}}